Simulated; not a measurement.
{"formula": "Ba2YInTe5", "space_group": "Cmc2_1", "property": "orbital make-up of the electronic states", "method": {"name": "r²SCAN+rVV10, with Löwdin's projections of the states", "program": "our DFT code", "known_error": "In our tests on 61 crystals, our DFT code and VASP agreed within 0.05 eV on a centre and 1 point on a share nine times in ten, but another choice of orbitals often changes a share by 10 to 60% of itself, and typically moves a centre by 0.1 eV, or by 0.3 for an early metal's d and 0.7 for a metal's p."}, "notes": ["Our DFT code projects the states on free atoms' orbitals, made orthogonal by Löwdin's method, and our own script averages over energy, so counts and shares are approximate.", "A shell's centre is the mean energy of the middle 80% of its filled states, over all its element's atoms, and its marks are the means around their 10% and 90% points. Its count includes its share of the bonds, so a formally empty shell has one too.", "Energies are from the valence-band top, and states are counted down to −17 eV. A shell may have gaps between its marks, so its centre is a mean and needn't be a level. Weight in a distant band can pull a mark far out, and the centre too.", "The shares of the highest filled and the lowest empty state are means over any states that are degenerate with them. Those within 0.3 eV can differ, since a flatter band nearby can outweigh that state.", "The rest of the states lies in shells that aren't named, such as most elements' outer s, or in no orbital, as between the atoms. Most metals' empty p shells aren't projected on, so their neighbours' counts and shares take in part of that weight.", "The empty d shell of Ba is projected on for the shares, and not for the counts.", "The d shells of Ba and Y are wide enough to take in part of the neighbours' states, so their weight in the filled states can be too high.", "These states are calculated without spin–orbit coupling, which would split Ba 5p, In 5p and Te 5p.", "The remaining notes are on the crystal's structure and ground state.", "Without spin–orbit coupling, a narrow gap in r²SCAN+rVV10 of a compound of Sb, Te, Hg or Tl can be too wide as well as too narrow.", "With spin–orbit coupling a gap in r²SCAN+rVV10 is usually too narrow, so it needn't be nearer the real one than the gap without."], "structure": {"cell": {"a": 4.545, "b": 20.228, "c": 14.189}, "sites": [["Ba", "4a", 0, 0.1191, 0], ["Ba", "4a", 0, 0.1304, 0.3663], ["Y", "4a", 0, 0.2088, 0.6642], ["In", "4a", 0, 0.444, 0.249], ["Te", "4a", 0, 0.049, 0.6316], ["Te", "4a", 0, 0.2922, 0.0207], ["Te", "4a", 0, 0.3097, 0.3174], ["Te", "4a", 0, 0.3563, 0.681], ["Te", "4a", 0, 0.4956, 0.921]], "relaxed_in": "r²SCAN+rVV10", "starting_structure": "a measured one from the Crystallography Open Database"}, "values": {"filled_shells": {"Ba 5p": {"electrons_per_atom": 6.0, "centre_eV": -12.97, "lower_mark_eV": -13.1, "upper_mark_eV": -12.5}, "Y 4d": {"electrons_per_atom": 1.8, "centre_eV": null, "lower_mark_eV": null, "upper_mark_eV": -1.0}, "In 5s": {"electrons_per_atom": 1.1, "centre_eV": -6.0, "lower_mark_eV": -11.1, "upper_mark_eV": -3.7}, "In 5p": {"electrons_per_atom": 1.8, "centre_eV": null, "lower_mark_eV": null, "upper_mark_eV": -1.5}, "Te 5s": {"electrons_per_atom": 1.8, "centre_eV": -10.19, "lower_mark_eV": -11.3, "upper_mark_eV": -8.5}, "Te 5p": {"electrons_per_atom": 4.9, "centre_eV": -1.71, "lower_mark_eV": -3.4, "upper_mark_eV": -0.6}}, "shares_within_0.3_eV_of_the_valence_band_top_percent": {"Te 5p": 90, "Ba 5d": 3, "Y 4d": 3, "In 5p": 1, "Te 5s": 1, "the rest": 2}, "shares_within_0.3_eV_of_the_conduction_band_bottom_percent": {"In 5s": 37, "Te 5p": 33, "In 5p": 8, "Ba 5d": 7, "Te 5s": 7, "Y 4d": 3, "the rest": 5}, "shares_of_the_highest_filled_state_percent": {"Te 5p": 94, "Ba 5d": 2, "Y 4d": 1, "In 5p": 1, "the rest": 2}, "shares_of_the_lowest_empty_state_percent": {"In 5s": 39, "Te 5p": 30, "Te 5s": 10, "Ba 5d": 7, "In 5p": 7, "Y 4d": 2, "the rest": 5}}, "ground_state": {"method": "r²SCAN+rVV10", "program": "our DFT code", "energy_above_hull_meV_per_atom": 0, "magnetic_order": "none"}, "notes_on_the_results": {"notes": ["Part of Y 4d lies far down, among the s bands, which pull its lower mark down to −8.8 eV, and can pull its centre too, which comes out at −2.38 eV, so neither is given as a value.", "Part of In 5p lies far down, among the s bands, which pull its lower mark down to −10.8 eV, and can pull its centre too, which comes out at −4.53 eV, so neither is given as a value.", "The highest energy at which Ba 5p holds most of the states is −12.75 eV, and the next band begins 1.25 eV above that."]}, "run_times": {"this_property": ["Our DFT code, r²SCAN+rVV10 single point with density of states, 2 runs (18 atoms, 108 k-points, 676-point k-mesh for the density of states): 3.5 to 4.6 min each on 16 vCPUs (AMD EPYC).", "Of these, the runs added for the analysis of the shells (methods run: r²SCAN+rVV10) used 74 vCPU-minutes.", "Of these, the runs added for the analysis of the band edges (methods run: r²SCAN+rVV10) used 57 vCPU-minutes.", "A calculation may also rest on runs that weren't added for it."]}}